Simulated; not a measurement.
{"formula": "TaH2", "space_group": "Fm-3m", "property": "surface energy and work function", "of": {"face": "(1 1 0)", "termination": "half a plane of TaH2, with TaH2 at 1.60 Å beneath it as cut"}, "method": {"name": "r²SCAN on a slab", "program": "dft", "known_error": "In our r²SCAN tests, work functions were 0.2 eV too low on average and up to 0.7 (37 faces of 16 crystals), and five elements' mean surface energies within 21% of measurement; compounds' are untested."}, "notes": ["The surface stress is rough: in our test on one face of a metal, it went from 0.8 to 1.9 N/m with the mesh and the thickness.", "The cut leaves half of one plane on each side, and a face that ends in a whole plane can have very different values.", "The cut breaks 41.7 Ta–Ta (3.19 Å) and 27.8 Ta–H (1.95 Å) bonds per nm², for the two new faces together.", "The slab is bare and stoichiometric. A learned potential (PET-OMat) chose its cut and starting positions, from which r²SCAN relaxed it. A reconstruction may have been missed, and no other thickness was tried.", "The values leave out spin–orbit coupling.", "The remaining notes are on the crystal's structure and ground state.", "A real form can lie above another if it is made at high pressure or temperature. DFT can also misrank two forms, as r²SCAN puts rutile above anatase, and hcp Co above bcc."], "caution": "The crystal's structure or ground state is in some doubt; see the notes after the results.", "values": {"surface_energy_J_per_m2": 1.45, "work_function_eV": 3.97, "tensile_surface_stress_averaged_over_directions_N_per_m": 1.8, "outer_atoms_move_out_from_slab_middle_A": {"H": 0.03, "Ta": -0.39}}, "structure": {"cell": {"a": 4.511}, "sites": [["Ta", "4a", 0, 0, 0], ["H", "8c", 0.25, 0.25, 0.25]], "relaxed_in": "r²SCAN", "starting_structure": "a calculated one from the Materials Project", "slab": {"atoms": 60, "thickness_A": 15.9, "surface_cell": {"a": 3.19, "b": 9.02, "gamma": 90.0}}}, "ground_state": {"method": "r²SCAN", "program": "dft", "energy_above_hull_meV_per_atom": 45, "magnetic_order": "none"}, "notes_on_the_results": {"notes": ["Another cut of this face gives 1.67 J/m².", "The remaining notes are on the crystal's structure and ground state.", "Another structure of this formula, one from OQMD in space group P6_3mc, lies 35 meV per atom below the crystal."]}, "run_times": {"this_property": ["The learned potential PET-OMat, first guess at the structure, which DFT may not use (3 atoms): 7 s on 4 vCPUs (AMD EPYC).", "The learned potential PET-OMat, screening and relaxations of candidate slabs, 3 runs (at most 112 atoms): from 45 s (1 face) to 2.1 min (7 faces) on 16 vCPUs, summing to 3.6 min.", "r²SCAN relaxation in a fixed cell, 4 runs (cell with vacuum): from 8 s (18 atoms, 144 k-points, 6 steps) to 60 s (60 atoms, 48 k-points, 6 steps) on 16 vCPUs (AMD EPYC), summing to 2.3 min.", "r²SCAN single point, 4 runs: from 16 s (18 atoms, 289 k-points, cell with vacuum) to 49 s (6 atoms, 4,437 k-points) on 4 vCPUs (AMD EPYC), summing to 2.1 min.", "r²SCAN single point, 4 runs: from 15 s (6 atoms, 4,182 k-points) to 45 s (42 atoms, 153 k-points, cell with vacuum) on 16 vCPUs (AMD EPYC), summing to 2.0 min.", "Together these used 2.3 vCPU-hours.", "These runs were for 4 cuts of its faces together."]}}